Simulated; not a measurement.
{"formula": "MgGa2SnAs4", "space_group": "I-42m", "property": "surface energy and band edges", "of": {"face": "(1 1 0)", "termination": "half a plane of Ga2As2, with MgSnAs2 at 2.07 Å beneath it as cut"}, "method": {"name": "r²SCAN+rVV10 on a slab, with HSE06 for the band edges that are marked so", "program": "dft", "known_error": "In our tests on ten faces, ionisation energies were on average 0.4 eV off in HSE06 and 0.8 in r²SCAN, and up to 1.1 and 1.7 too low (MgO), and seven faces' affinities 0.3 and 0.4 eV off on average, and up to 0.9 and 1.2; the surface energy is untested."}, "notes": ["The cut leaves half of one plane on each side, and a face that ends in a whole plane can have very different values.", "The cut breaks 8.3 Ga–As (2.47 Å) and 4.1 Mg–As (2.57 Å) bonds per nm², for the two new faces together.", "The slab is bare and stoichiometric. A learned potential (PET-OMat) chose its cut and starting positions, from which r²SCAN+rVV10 relaxed it, with its middle held. A reconstruction may have been missed.", "The remaining notes are on the crystal's structure and ground state.", "With spin–orbit coupling a gap in r²SCAN+rVV10 is usually too narrow, so it needn't be nearer the real one than the gap without."], "caution": "Some of these results are doubtful; see the notes after them.", "structure": {"cell": {"a": 5.819, "c": 11.735}, "sites": [["Mg", "2a", 0, 0, 0], ["Ga", "4d", 0, 0.5, 0.25], ["Sn", "2b", 0, 0, 0.5], ["As", "8i", 0.2471, 0.2471, 0.1333]], "relaxed_in": "r²SCAN+rVV10", "starting_structure": "a calculated one from the Alexandria database", "slab": {"atoms": 40, "thickness_A": 20.6, "surface_cell": {"a": 7.17, "b": 7.17, "gamma": 109.9}}}, "values": {"surface_energy_J_per_m2": 1.06, "ionisation_energy_eV": 4.93, "electron_affinity_eV": 4.11, "ionisation_energy_hse06_eV": 5.07, "electron_affinity_hse06_eV": 3.9, "gap_at_face_eV": 0.82, "tensile_surface_stress_averaged_over_directions_N_per_m": 0.6, "outer_atoms_move_out_from_slab_middle_A": {"Ga": -0.94, "As": 0.02}}, "ground_state": {"method": "r²SCAN+rVV10", "program": "dft", "energy_above_hull_meV_per_atom": 24, "magnetic_order": "none"}, "notes_on_the_results": {"notes": ["Relaxing moves As atoms by up to 1.9 Å, so the values are of a face that has rearranged, and may no longer end as it was cut.", "The values leave out spin–orbit coupling, which takes the crystal's gap from 0.82 to 0.72 eV, and can move both band edges.", "Another cut of this face, which the learned potential puts about as low or lower, wasn't calculated to the end or failed a check.", "The remaining notes are on the crystal's structure and ground state.", "At its size, the gap in r²SCAN+rVV10 is typically 20 to 40% too narrow, by our tests, and can be under half the real one."]}, "run_times": {"this_property": ["The learned potential PET-OMat, first guess at the structure, which DFT may not use (8 atoms): 12 s on 4 vCPUs (AMD EPYC).", "The learned potential PET-OMat, screening and relaxations of candidate slabs, 3 runs (at most 128 atoms): from 69 s (1 face) to 4.5 min (13 faces) on 16 vCPUs (AMD EPYC), summing to 7.1 min.", "r²SCAN+rVV10 single point, 21 runs: from 12 s (24 atoms, 16 k-points, cell with vacuum) to 5.0 min (64 atoms, 50 k-points, cell with vacuum) on 16 vCPUs, summing to 22 min.", "r²SCAN+rVV10 single point, 6 runs: from 18 s (8 atoms, 140 k-points) to 57 s (24 atoms, 9 k-points, cell with vacuum) on 4 vCPUs, summing to 3.1 min.", "r²SCAN+rVV10 single point (8 atoms, 144 k-points): 16 s on 4 vCPUs (Intel Xeon 6975P-C).", "r²SCAN+rVV10 relaxation in a fixed cell (24 atoms, 16 k-points, cell with vacuum, 6 steps): 4 s on one H100 GPU.", "r²SCAN+rVV10 relaxation in a fixed cell, 10 runs (cell with vacuum): from 19 s (32 atoms, 16 k-points, 2 steps) to 8.2 min (64 atoms, 21 k-points, 9 steps) on 16 vCPUs, summing to 18 min.", "r²SCAN+rVV10 single point with band energies, 4 runs (cell with vacuum): from 52 s (40 atoms, 16 k-points, bands at 20 k-points) to 1.9 min (64 atoms, 15 k-points, bands at 18 k-points) on 16 vCPUs, summing to 5.2 min.", "r²SCAN+rVV10 single point with band energies, 2 runs (8 atoms, bands at 1 k-point): 5 s (75 k-points) and 6 s (5×5×5 k-mesh) on 4 vCPUs (AMD EPYC).", "HSE06 single point with band energies (8 atoms, 75 k-points, bands at 1 k-point): 19 s on 16 vCPUs (AMD EPYC).", "HSE06 single point, 5 runs (cell with vacuum): from 36 s (24 atoms, 9 k-points) to 6.9 min (48 atoms, 8 k-points) on 16 vCPUs (AMD EPYC), summing to 13 min.", "Together these used 18 vCPU-hours and 4 s of an H100.", "These runs were for 6 cuts of its faces together."]}}